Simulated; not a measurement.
{"formula": "La5YGa6", "space_group": "Cmmm", "property": "plasma frequency and Fermi velocity", "method": {"name": "r²SCAN", "program": "The DFT code and BoltzTraP2 26.3.1", "known_error": "In our tests on 28 metals, its plasma frequencies missed the measured ones by 13% in the median and were mostly too high, most of all in the magnets Fe and FeSn, at 1.7 and 2.6 times the measured."}, "notes": ["BoltzTraP2 interpolated the bands from 5484 irreducible k-points. The sums over the Fermi surface are at 300 K, without spin–orbit coupling. The plasma frequency is Drude's, unscreened. All electrons are taken to have one mean free path λ, which isn't calculated. Correlations that make electrons heavier are left out."], "values": {"plasma_frequency_eV": 3.3, "rms_fermi_velocity_1e5_m_per_s": 5.0, "resistivity_times_mean_free_path_1e-16_ohm_m2": 26.5, "lowest_plasma_frequency_eV": 3.14, "highest_plasma_frequency_eV": 3.47, "resistivity_times_mean_free_path_along_best_axis_1e-16_ohm_m2": 24.2, "resistivity_times_mean_free_path_along_worst_axis_1e-16_ohm_m2": 28.8}, "structure": {"cell": {"a": 5.279, "b": 15.885, "c": 7.469}, "sites": [["La", "2a", 0, 0, 0], ["La", "4i", 0, 0.3274, 0], ["La", "4j", 0, 0.3338, 0.5], ["Y", "2d", 0, 0, 0.5], ["Ga", "4l", 0, 0.5, 0.2566], ["Ga", "8n", 0, 0.1606, 0.2582]], "relaxed_in": "r²SCAN", "starting_structure": "a calculated one from the Alexandria database"}, "ground_state": {"method": "r²SCAN", "program": "dft", "energy_above_hull_meV_per_atom": 78, "magnetic_order": "none"}, "notes_on_the_results": {"notes": ["The plasma frequency is 3.47 eV along a, 3.28 along b and 3.14 along c, with a root mean square of 3.30. On their own k-mesh, these sums have 0.44 states per eV and atom at the Fermi level.", "The resistivity times λ is 24.2 × 10⁻¹⁶ Ω m² along a, 26.9 along b and 28.8 along c, with a harmonic mean of 26.5."]}, "run_times": {"this_property": ["r²SCAN single point with band energies, 13 runs (12 atoms, 144 k-points): from 14 s (bands at 60 k-points) to 1.7 min (bands at 2,096 k-points) on 16 vCPUs (AMD EPYC), summing to 10 min.", "BoltzTraP2, band interpolation and Boltzmann transport, 5 runs (12 atoms, 8 bands): from 3 s (60 irreducible k-points) to 26 s (2,096 irreducible k-points) on 4 vCPUs (AMD EPYC), summing to 46 s.", "BoltzTraP2, band interpolation and Boltzmann transport (12 atoms, 8 bands, 5,484 irreducible k-points): 2.3 min on 32 vCPUs (AMD EPYC).", "Together these used 4.0 vCPU-hours."]}}